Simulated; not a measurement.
{"title": "the first reaction of Br• near the Si–Si dimer bond of (*Si)₂(*SiF)SiF, on Si(100)-(2×1), with one F on each dimer atom", "sort": "an etchant's first reaction at a bond", "process": "chemical etching, by neutral molecules or atoms in a vacuum, with no ions, light or solvent", "equation": "the surface + Br(g) → Br (on its neighbour Si52), with the surface's Si44–Si52 parted", "notation": "A star marks an atom that is bound to the rest of the solid, a dot a dangling bond, and (g) one molecule or atom in the gas.", "surface": "Si(100)-(2×1), with one F on each dimer atom.", "molecules": ["Br, bromine atom"], "method": {"slab": "The slab was cut from the bulk crystal, with 7 atomic layers and an H-capped back. The lowest 2 layers and their H are held. For this record DFT relaxed all but the 32 held atoms of the slab's 80 (Si₅₆H₁₆F₈), in a periodic cell of 10.87 by 10.87 Å at 90° (1.18 nm²) that is 25 Å high.", "dft": "Plane-wave PAW DFT, with a cutoff of 570 eV (around which the plane waves fade out), a 2×2 mesh of k-points shifted from Γ by 0.5 and 0.5 of a step, Gaussian smearing of 0.01 eV and a dipole correction. Each gas is one molecule in a box, at the same cutoff. Structures were converged on r²SCAN+rVV10's own forces, to 0.03 eV/Å unless a doubt says otherwise, by our optimiser, in which a learned potential only chooses the next point. Each energy is then a single point with a search for lower electronic states, magnetic ones included. The values in HSE06-D3(BJ), rev-vdW-DF2 and RPBE are such single points on r²SCAN+rVV10's structures, and not those methods' own minima or saddles. RPBE has no dispersion term, so can put a state that dispersion binds, as it does a large adsorbed molecule, far too high.", "search": "Paths were searched with the potential PET-MAD (PET-MAD-S 1.6, learned from r²SCAN without spin), with D3(BJ) added. From 2 choices of reacting atoms it relaxed 97 poses with the bonds half made, tried to climb from 5 of them to saddles, and drove the bonds from 10 other starts, and found 15 paths, repeats included. The choices were of these sorts: at the reacting atom; at its neighbour. 2 of the lowest paths were then tried in DFT. The record gives one that runs downhill from the gas if there is one, and otherwise the lowest, preferring those without side reactions. Each saddle has a negative curvature in DFT, and was followed down on both sides. A lower path, or another reaction altogether, may exist. Any barrier between the gas and the path's start wasn't searched for in DFT. Beside those counts, a second search from 23 new starts, with another learned potential, offered DFT one further path. Paths that begin after some other reaction were refused.", "zero_point_terms": "They are harmonic, from the vibrations of 8 atoms at and around the reacting bonds, with all the others held.", "warnings": "The optimiser's points go through the program's interface for dynamics, which can warn of a trajectory's energy whenever the search jumps to an unrelated structure. A real change of electronic state at a given structure shows against its single point, and is then listed as a doubt."}, "known_errors": ["For five abstractions of H from silanes and germane by H or Br atoms in the gas, whose measured activation energies are 0.03 to 0.22 eV, r²SCAN+rVV10 and HSE06-D3(BJ) gave no barrier, and CCSD(T) on r²SCAN+rVV10's paths was 67% too low, so all missed our mark. The highest step of one atom's removal didn't predict the measured activation energies of eight whole etches of Si and SiO₂, and missed our mark. Three of those, all by halogens or their atoms, had a stage for which no path to a stable product was found, and the other five were off by 0.8 eV on average (about 80%).", "In a random 44 steps with a whole barrier, a harder search from another seed moved that by a mean 0.04 eV (3%), and lowered no highest saddle by over 0.05 eV, but in two it found only a barrier 0.3 or 0.5 eV (5 or 48%) higher. Of eight with a partial or stray path, it lowered one by 1.05 eV (75% of those barriers' mean). Of 11 with no barrier, it gave a saddle in one. ", "Energies are electronic ones, extrapolated to no smearing, with no zero-point, thermal or entropy terms and no spin–orbit coupling. They hold for this slab and coverage, and the slab's size wasn't varied for this case.", "Only this bond was searched, so the etchant may react more easily at another. "], "doubts": ["Semilocal DFT spreads an unpaired electron too widely, which usually lowers a radical's barriers, and can remove them.", "Spin–orbit coupling is left out. It lowers a free halogen atom more than a bound one, so energies from the gas are too low, slightly for Cl and most for I.", "Some of these results are doubtful; see the notes after them."], "reacting_bonds": {"mechanism_searched": "A search for the cleavage of just this bond found no path from the whole etchant and surface. So this one asked only for the radical's binding to either of its atoms, and the equation tells what followed. A further try then did find a path for that cleavage, which has a record of its own.", "how_the_search_began": "at its neighbour", "bonds_to_form": ["Si52–Br81"]}, "outcome": "One saddle was found on the path. The etchant first binds elsewhere (Si51–Br81), so the path starts from there.", "values": [{"quantity": "barrier, from where the etchant first binds, with further reactions", "definition": "The energy of the saddle less that of the path's start. It isn't that of the equation as written, since other bonds have changed too (in the path's start, Si46–Si51 parted).", "eV": {"r²SCAN+rVV10": 0.28, "HSE06-D3(BJ)": 0.54, "rev-vdW-DF2": 0.1, "RPBE": 0.15}, "agreement": "The slab's 3 methods with dispersion span 0.44 eV, or 157% of r²SCAN+rVV10's value.", "zero_point_term_to_add_eV": {"r²SCAN+rVV10": -0.03}}, {"quantity": "saddle's energy from the gas", "definition": "The energy of the saddle less that of the reactants apart. It's negative where the saddle lies below the gas's level.", "eV": {"r²SCAN+rVV10": -1.05, "HSE06-D3(BJ)": -0.69, "rev-vdW-DF2": -1.16, "RPBE": -0.6}, "agreement": "The slab's 3 methods with dispersion agree on the sign, and span 0.47 eV, or 45% of r²SCAN+rVV10's value. RPBE, without dispersion, has the same sign as r²SCAN+rVV10.", "zero_point_term_to_add_eV": {"r²SCAN+rVV10": -0.02}}, {"quantity": "reverse barrier, for a part of the step", "definition": "The energy of the saddle less that of the path's end.", "eV": {"r²SCAN+rVV10": 0.28, "HSE06-D3(BJ)": 0.54, "rev-vdW-DF2": 0.1, "RPBE": 0.15}, "agreement": "The slab's 3 methods with dispersion span 0.44 eV, or 157% of r²SCAN+rVV10's value.", "zero_point_term_to_add_eV": {"r²SCAN+rVV10": -0.03}}, {"quantity": "reaction energy", "definition": "The energy of the path's end less that of the reactants apart. It's negative where the step releases energy. The product is the minimum in which this path ends, and may not be the lowest.", "eV": {"r²SCAN+rVV10": -1.33, "HSE06-D3(BJ)": -1.24, "rev-vdW-DF2": -1.26, "RPBE": -0.75}, "agreement": "The slab's 3 methods with dispersion agree on the sign, and span 0.09 eV, or 7% of r²SCAN+rVV10's value. RPBE, without dispersion, has the same sign as r²SCAN+rVV10.", "zero_point_term_to_add_eV": {"r²SCAN+rVV10": 0.01}}], "states": {"about": "All of these are r²SCAN+rVV10's, unless a key names another method. An atom's number is its place in the cell, and a bonded neighbour is any atom within about 1.3 times the sum of the covalent radii, which at a saddle can be a mere contact. Energies count from the surface before the step, with any arriving gas far away. An imaginary wavenumber is from DFT's curvature along a direction that the optimiser's model gave, so its size is a lower limit. Bader's charges are left out where their basins were doubtful, and on a slab with covalent bonds between like atoms, where their signs can mislead. Löwdin's are on another scale, and are too positive by the electrons that their orbitals miss, as their mean shows. Atoms' moments are Hirshfeld's. A slab's gap and edges are those of the whole thin slab at its k-points, surface states and underside included, so they aren't the material's own. Those points omit Γ, so they can overstate even the slab's gap, and serve only to compare states. The dipole is the whole cell's, and is positive where its positive end is on top.", "in_order": [{"state": "the surface before the step", "is": "a minimum", "bonded_neighbours_Å": {"Si52": "F76 1.60, Si43 2.35, Si44 2.35, Si49 2.42"}, "loewdin_charges_e": {"Si52": 0.69, "mean of all atoms": 0.04}, "gap_eV": {"r²SCAN+rVV10": 1.42, "HSE06-D3(BJ)": 1.88}, "band_edges_from_the_vacuum_eV": {"r²SCAN+rVV10": {"highest_filled": -6.74, "lowest_empty": -5.32}, "HSE06-D3(BJ)": {"highest_filled": -7.12, "lowest_empty": -5.24}}, "dipole_e_Å": -1.01}, {"state": "the arriving gas", "is": "an atom of Br", "bonded_neighbours_Å": {"Br81": "none"}, "loewdin_charges_e": {"Br81": 0.01, "mean of all atoms": 0.01}, "moments_muB": {"molecule": 1.0, "Br81": 1.0}}, {"state": "the path's start", "is": "a minimum", "energy_eV": -1.33, "lengths_Å": {"Si52–Br81": 3.46}, "bonded_neighbours_Å": {"Si52": "F76 1.60, Si44 2.33, Si43 2.37, Si49 2.43", "Br81": "Si51 2.24"}, "loewdin_charges_e": {"Si52": 0.68, "Br81": -0.12, "mean of all atoms": 0.04}, "moments_muB": {"cell": 1.0, "Si46": 0.46}, "gap_eV": {"r²SCAN+rVV10": 0.75, "HSE06-D3(BJ)": 1.07}, "dipole_e_Å": -0.93, "other_bonds_since_the_reactants": "Si51–Br81 formed, and Si46–Si51 parted"}, {"state": "the saddle", "is": "a saddle", "energy_eV": -1.05, "lengths_Å": {"Si52–Br81": 2.67}, "imaginary_wavenumber_per_cm": 126, "bonded_neighbours_Å": {"Si52": "F76 1.60, Si43 2.41, Si49 2.41, Si44 2.48, Br81 2.67", "Br81": "Si52 2.67, Si51 2.68"}, "loewdin_charges_e": {"Si52": 0.71, "Br81": -0.2, "mean of all atoms": 0.04}, "gap_eV": {"r²SCAN+rVV10": 0.0, "HSE06-D3(BJ)": 0.0}, "dipole_e_Å": -1.14, "other_bonds_since_the_reactants": "Si51–Br81 formed"}, {"state": "the path's end", "is": "a minimum", "energy_eV": -1.33, "lengths_Å": {"Si52–Br81": 2.23}, "bonded_neighbours_Å": {"Si52": "F76 1.61, Br81 2.23, Si43 2.40, Si49 2.40", "Br81": "Si52 2.23"}, "loewdin_charges_e": {"Si52": 0.81, "Br81": -0.11, "mean of all atoms": 0.04}, "moments_muB": {"cell": 1.0, "Si44": 0.46}, "gap_eV": {"r²SCAN+rVV10": 0.75, "HSE06-D3(BJ)": 1.08}, "dipole_e_Å": -0.93, "other_bonds_since_the_reactants": "Si44–Si52 parted"}]}, "structures": {"about": "Positions in Å of the reacting groups and the atoms that hold them, with the vacuum along +z. The minima and saddles are r²SCAN+rVV10's. The slab is periodic in its plane, so two bonded atoms may be printed a cell apart.", "the path's start": "Si43 4.00 1.43 13.84; Si44 6.77 4.16 13.66; Si49 3.26 4.94 14.96; Si51 2.33 0.99 15.51; Si52 5.03 3.27 14.93; F76 5.65 2.92 16.36; Br81 2.84 2.14 17.36", "the saddle": "Si43 4.04 1.40 13.80; Si44 6.68 4.12 13.71; Si49 3.25 4.98 15.00; Si51 2.22 0.55 15.14; Si52 4.88 3.21 15.14; F76 5.88 3.00 16.38; Br81 3.06 2.38 16.92", "the path's end": "Si43 4.01 1.44 13.85; Si44 6.82 4.20 13.59; Si49 3.14 5.05 14.98; Si51 2.17 0.41 14.93; Si52 4.43 3.11 15.52; F76 5.93 3.20 16.09; Br81 3.29 2.59 17.37"}, "notes_on_the_results": {"doubts": ["By the path's start, Si46–Si51 parted too. The search didn't ask for that, and the energies include it.", "By the path's end, Si44–Si52 parted too. The search didn't ask for that, and the energies include it.", "A lower electronic state turned up at the path's start and the path's end, and was relaxed there. The path itself was followed in a higher one.", "Another proposed path, which might be lower, came to nothing in DFT. The etchant had already reacted where the path began.", "One of the potential's lowest adsorbed complexes reacted as DFT relaxed it, by this step or another, so there may be a way with no barrier.", "In the saddle the total moment doesn't fit the number of electrons, since levels are partly filled over the k-points. That is no true spin state of one reacting site."]}, "run_times": ["search for the step's paths with the learned potential PET-MAD and D3(BJ), 2 runs (81 atoms): 370 to 691 s each on 16 vCPUs (AMD EPYC, Intel Xeon).", "starts for a second search with the learned potential PET-MAD and D3(BJ), 2 runs (81 atoms): 81 to 223 s each on 8 vCPUs (AMD EPYC, Intel Xeon).", "searches for saddles and their ends with a learned potential, and not DFT, 2 runs (81 atoms): 23 to 132 s each on one shared H100.", "single points on a second search's paths with the learned potential PET-MAD and D3(BJ), 2 runs (81 atoms): 22 to 44 s each on 4 vCPUs (Intel Xeon).", "r²SCAN+rVV10 relaxation, with the learned potential PET-MAD choosing the steps, 18 runs (80 to 81 atoms): 30 to 1,050 s each on 16 vCPUs (AMD EPYC, AMD EPYC 9755, Intel Xeon, Intel Xeon 6975P-C).", "r²SCAN+rVV10 single point, with a search for lower electronic states, 23 runs (80 to 81 atoms): 48 to 1,298 s each on 16 vCPUs (AMD EPYC, AMD EPYC 9755, Intel Xeon, Intel Xeon 6975P-C, Intel Xeon Platinum 8488C).", "r²SCAN+rVV10 relaxation of a molecule in the DFT code, with the learned potential PET-MAD choosing the steps (1 atoms): 313 s on 8 vCPUs (AMD EPYC 9755).", "r²SCAN+rVV10 single point of a molecule in the DFT code, with a search for lower electronic states (1 atoms): 397 s on 8 vCPUs (AMD EPYC 9755).", "r²SCAN+rVV10 search for saddles and their ends in the DFT code, with the learned potential PET-MAD choosing the steps, 2 runs (81 atoms): 6,730 to 50,139 s each on 16 vCPUs (AMD EPYC, Intel Xeon).", "search for the lowest product with the learned potential PET-MAD and D3(BJ) (81 atoms): 113 s on 16 vCPUs (Intel Xeon).", "rev-vdW-DF2 single point of a molecule in the DFT code, with a search for lower electronic states (1 atoms): 193 s on 8 vCPUs (AMD EPYC 9755).", "RPBE single point of a molecule in the DFT code, with a search for lower electronic states (1 atoms): 119 s on 8 vCPUs (Intel Xeon).", "HSE06-D3(BJ) single point of a molecule in the DFT code, with a search for lower electronic states (1 atoms): 175 s on 8 vCPUs (Intel Xeon).", "rev-vdW-DF2 single point, with a search for lower electronic states, 4 runs (80 to 81 atoms): 40 to 109 s each on 16 vCPUs (AMD EPYC).", "RPBE single point, with a search for lower electronic states, 4 runs (80 to 81 atoms): 32 to 225 s each on 16 vCPUs (AMD EPYC, AMD EPYC 9755, Intel Xeon 6975P-C).", "HSE06-D3(BJ) single point, with a search for lower electronic states, 2 runs (80 atoms): 14 to 18 s each on one H200.", "HSE06-D3(BJ) single point, with a search for lower electronic states, 2 runs (81 atoms): 16 to 25 s each on one H100.", "r²SCAN+rVV10 force constants by finite differences in the DFT code, 10 runs (80 to 81 atoms): 618 to 2,584 s each on 16 vCPUs (AMD EPYC 9755, Intel Xeon 6975P-C, Intel Xeon Platinum 8488C).", "r²SCAN+rVV10 force constants by finite differences in the DFT code (1 atoms): 215 s on 8 vCPUs (AMD EPYC 9755).", "rev-vdW-DF2 single points on 3 structures in the DFT code, with a search for lower electronic states (81 atoms): 346 s on 16 vCPUs (Intel Xeon 6975P-C).", "RPBE single points on 3 structures in the DFT code, with a search for lower electronic states (81 atoms): 202 s on 16 vCPUs (AMD EPYC).", "HSE06-D3(BJ) single points on 3 structures in the DFT code, with a search for lower electronic states (81 atoms): 45 s on one H100.", "search for open lines to the bond with the learned potential PET-MAD and D3(BJ) (81 atoms): 388 s on 16 vCPUs (Intel Xeon).", "r²SCAN+rVV10 search for a direct attack in the DFT code, with the learned potential PET-MAD choosing the steps, 8 runs (81 atoms): 1,542 to 4,509 s each on 16 vCPUs (AMD EPYC, AMD EPYC 9755, Intel Xeon, Intel Xeon Platinum 8488C).", "first guesses at the step's saddles with the learned potential PET-MAD and D3(BJ) (81 atoms): 257 s on 16 vCPUs (AMD EPYC).", "relaxations with a learned potential, and not DFT (81 atoms): 31 s on one shared H100.", "checks of the proposed structures with the learned potential PET-MAD and D3(BJ) (81 atoms): 16 s on 8 vCPUs (AMD EPYC).", "search for an intact product with the learned potential PET-MAD and D3(BJ) (81 atoms): 179 s on 16 vCPUs (Intel Xeon).", "rev-vdW-DF2 single points on 2 structures in the DFT code, with a search for lower electronic states (81 atoms): 320 s on 16 vCPUs (AMD EPYC 9755).", "RPBE single points on 2 structures in the DFT code, with a search for lower electronic states (81 atoms): 296 s on 16 vCPUs (AMD EPYC 9755).", "HSE06-D3(BJ) single points on 2 structures in the DFT code, with a search for lower electronic states (81 atoms): 48 s on one H100.", "single points of a molecule or a capped cluster in HSE06-D3(BJ), ωB97M-V, r²SCAN+rVV10, in a triple-zeta basis, in the DFT code, 4 runs (1 to 24 atoms): 3 to 361 s each on 8 vCPUs (AMD EPYC, AMD EPYC 9755)."]}